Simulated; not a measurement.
{"stack": "SiO₂ on Si(001) (model 2)", "model": "The clean cell has 257 atoms and is 12.2 × 12.2 Å in the plane. It repeats 18 Å of Si and 12 Å of amorphous SiO₂, with no vacuum. In the plane the Si has r²SCAN's lattice constant (a = 5.444 Å). The film is one small, fully bonded network of about 2.2 g/cm³, which stands in for the glass. The channel's atoms with one, two and three bonds to O number 5, 4 and 3 at interface 1, and 3, 4 and 5 at interface 2. The cell is one of 48 networks that were annealed by switching bonds under a model of springs, with six H atoms on chosen sorts of site. The learned potential PET-MAD relaxed the lowest, and r²SCAN chose among eight for a low energy, a clean gap, a small field in the channel and a usual density. The cell was aged until 47 anneals and pushes with PET-MAD proposed nothing that r²SCAN put 0.01 eV lower. r²SCAN then relaxed its atoms and its period. A real interface has many local structures, and this is only one.", "method": "Plane-wave PAW DFT, with waves that fade out about a cutoff of 510 eV and end at 561, the one k-point (¼, ¼, ¼) and 0.01 eV of Gaussian smearing. The meta-GGA r²SCAN and the screened hybrid HSE06 each relaxed all the atoms, at a fixed lattice. A layer's band edges are calculated apart, in the same functional on a k-mesh, and lined up by the potential at its inner atoms. They are the bulk material's, and lack a thin layer's confinement, though a monolayer's are those of the lone sheet. A crystal's have r²SCAN's shift from spin–orbit coupling, which nothing else has, and a glass's lie in the tails of its bands. The edges of Si are its own crystal's, unstrained, over the whole zone and with r²SCAN's shift from spin–orbit coupling. The edges of amorphous SiO₂ are the mean highest filled and lowest empty levels of 6 bulk cells of about 110 atoms, less any on an atom that lacks a bond. They lie in its bands' tails, lack spin–orbit coupling, and in HSE06 scatter by 0.03 and 0.02 eV. Learned potentials quenched those cells, which were picked from more for a low energy and a wide gap, and DFT relaxed them.", "known_errors": "Against 36 measured valence offsets at insulators, HSE06 was 0.73 eV off on average (36% of their size), mostly too low. That missed our marks, but beat predicting no change between like cases. Against 21 measured barriers for electrons, counted from either edge of the channel, HSE06 was 0.62 eV off on average (19% of their size). That missed our marks, but beat predicting no change between like cases. Laboratories differ by over 1 eV on several of these pairs, and many samples have an interlayer that these stacks lack. This stack's HSE06 barrier for holes from Si into amorphous SiO₂, as a mean over its interfaces, is 0.73 eV (16%) under the median of 4 laboratories' measurements. This stack's HSE06 barrier for electrons from the valence edge of Si into amorphous SiO₂, as a mean over its interfaces, is 0.51 eV (12%) under the median of 2 laboratories' measurements. So small an interface with a glass has a dipole of its own: over the unstrained models of SiO₂ on Si(001), HSE06's barrier for holes runs from 3.4 to 4.1 eV, a range of 18%. G₀W₀'s edges aren't shown to be better than the hybrids'. It has no vertex terms or vibrations, its gap of Si is 1.41 eV, or 26% over the 1.12 measured at room temperature, and a start from r²SCAN made seven crystals' gaps 6 to 15% narrower.", "band_offsets": [{"at": "interface 1, Si(001) under SiO₂", "from": "Si", "into": "amorphous SiO₂", "barrier for holes, eV": {"HSE06": 3.76, "HISS": 4.24, "TASK": 3.48, "r²SCAN": 3.16}, "barrier for electrons, eV": {"HSE06": 2.58, "HISS": 2.89, "TASK": 4.01, "r²SCAN": 2.44}}, {"at": "interface 2, Si(001) under SiO₂", "from": "Si", "into": "amorphous SiO₂", "barrier for holes, eV": {"HSE06": 3.73, "HISS": 4.25, "TASK": 3.58, "r²SCAN": 3.15}, "barrier for electrons, eV": {"HSE06": 2.62, "HISS": 2.88, "TASK": 3.91, "r²SCAN": 2.46}}], "layers": [{"material": "Si", "heights_angstrom": [0.0, 18.4], "bulk_gap_eV": {"HSE06": 1.13, "HISS": 1.41, "TASK": 1.0, "r²SCAN": 0.76}, "the edges' shifts by G₀W₀ from HSE06, in the bulk crystal, eV": {"valence": -0.55, "conduction": -0.27}, "HSE06's slope of an electron's energy along z, eV/nm, by a fit that is drawn towards zero where the sites scatter": 0.02}, {"material": "amorphous SiO₂", "heights_angstrom": [18.4, 29.9], "bulk_gap_eV": {"HSE06": 7.47, "HISS": 8.54, "TASK": 8.5, "r²SCAN": 6.36}, "HSE06's slope of an electron's energy along z, eV/nm, by a fit that is drawn towards zero where the sites scatter": 0.0}], "this_cell's_own_gap_at_its_k_point_eV": {"HSE06": 1.85, "HISS": 2.14, "TASK": 1.76, "r²SCAN": 1.45}, "structure_in_HSE06": {"lattice_angstrom": [[12.174, 0.0, 0.0], [0.0, 12.174, 0.0], [0.083, -0.054, 29.92]], "symbols": ["Si", "Si", "Si", "Si", "Si", "Si", "Si", "Si", "Si", "Si", "Si", "Si", "Si", "Si", "Si", "Si", "Si", "Si", "Si", "Si", "Si", "Si", "Si", "Si", "Si", "Si", "Si", "Si", "Si", "Si", "Si", "Si", "Si", "Si", "Si", "Si", "Si", "Si", "Si", "Si", "Si", "Si", "Si", "Si", "Si", "Si", "Si", "Si", "Si", "Si", "Si", "Si", "Si", "Si", "Si", "Si", "Si", "Si", "Si", "Si", "Si", "Si", "Si", "Si", "Si", "Si", "Si", "Si", "Si", "Si", "Si", "Si", "Si", "Si", "Si", "Si", "Si", "Si", "Si", "Si", "Si", "Si", "Si", "Si", "Si", "Si", "Si", "Si", "Si", "Si", "Si", "Si", "Si", "Si", "Si", "Si", "Si", "Si", "Si", "Si", "Si", "Si", "Si", "Si", "Si", "Si", "Si", "Si", "Si", "Si", "Si", "Si", "Si", "Si", "Si", "Si", "Si", "Si", "Si", "Si", "Si", "Si", "Si", "Si", "Si", "Si", "Si", "Si", "Si", "Si", "Si", "H", "Si", "H", "Si", "H", "O", "O", "H", "Si", "H", "O", "H", "Si", "Si", "Si", "Si", "Si", "Si", "Si", "Si", "Si", "Si", "Si", "Si", "Si", "Si", "Si", "Si", "Si", "Si", "Si", "Si", "Si", "Si", "Si", "Si", "Si", "Si", "Si", "Si", "Si", "Si", "Si", "Si", "Si", "O", "O", "O", "O", "O", "O", "O", "O", "O", "O", "O", "O", "O", "O", "O", "O", "O", "O", "O", "O", "O", "O", "O", "O", "O", "O", "O", "O", "O", "O", "O", "O", "O", "O", "O", "O", "O", "O", "O", "O", "O", "O", "O", "O", "O", "O", "O", "O", "O", "O", "O", "O", "O", "O", "O", "O", "O", "O", "O", "O", "O", "O", "O", "O", "O", "O", "O", "O", "O", "O", "O", "O", "O", "O", "O", "O", "O", "O", "O", "O", "O"], "positions_angstrom": [[2.94, 8.31, 20.49], [7.35, 4.78, 22.29], [1.64, 5.4, 25.21], [4.91, 1.75, 1.25], [11.48, 7.28, 17.1], [9.05, 6.94, 0.23], [0.76, 12.11, 21.17], [0.93, 0.4, 0.84], [5.39, 6.36, 20.64], [11.14, 7.75, 1.11], [12.04, 6.07, 2.48], [2.51, 10.56, 2.47], [1.13, 2.34, 2.31], [3.54, 7.65, 2.44], [4.74, 3.76, 2.38], [7.31, 8.84, 1.96], [6.15, 0.05, 2.23], [8.73, 4.59, 2.26], [9.92, 1.15, 2.5], [10.99, 9.65, 2.49], [0.64, 10.22, 3.84], [1.79, 6.67, 3.71], [4.36, 11.49, 3.63], [2.96, 3.0, 3.69], [5.59, 8.01, 3.53], [6.74, 4.27, 3.55], [9.03, 9.19, 3.64], [7.93, 0.66, 3.65], [10.27, 5.46, 3.84], [11.65, 1.81, 3.89], [1.22, 8.42, 5.18], [0.05, 12.1, 5.14], [3.68, 1.16, 4.98], [2.39, 4.83, 5.06], [6.13, 6.12, 4.91], [4.94, 9.72, 5.03], [8.49, 10.99, 5.03], [7.31, 2.47, 5.0], [10.97, 3.65, 5.17], [9.64, 7.35, 5.06], [0.62, 4.27, 6.49], [3.1, 9.09, 6.41], [1.9, 0.56, 6.42], [5.49, 1.83, 6.36], [4.29, 5.48, 6.31], [7.85, 6.7, 6.41], [6.71, 10.36, 6.42], [10.34, 11.54, 6.41], [9.11, 3.03, 6.43], [11.5, 7.88, 6.44], [12.14, 6.09, 7.82], [2.48, 10.92, 7.78], [1.25, 2.39, 7.77], [3.68, 7.27, 7.75], [4.88, 3.66, 7.72], [7.28, 8.53, 7.77], [6.1, 0.01, 7.74], [8.5, 4.87, 7.77], [9.74, 1.19, 7.76], [10.94, 9.73, 7.78], [0.62, 10.33, 9.11], [1.83, 6.71, 9.12], [4.29, 11.57, 9.12], [3.07, 3.03, 9.11], [5.46, 7.91, 9.13], [6.69, 4.25, 9.12], [9.11, 9.12, 9.13], [7.92, 0.58, 9.11], [10.32, 5.46, 9.15], [11.59, 1.77, 9.12], [1.23, 8.53, 10.5], [12.2, 12.13, 10.51], [3.67, 1.2, 10.49], [2.44, 4.87, 10.45], [6.1, 6.1, 10.47], [4.87, 9.75, 10.49], [8.53, 10.94, 10.49], [7.29, 2.39, 10.46], [10.95, 3.59, 10.46], [9.73, 7.31, 10.49], [0.6, 4.25, 11.78], [3.04, 9.18, 11.86], [1.86, 0.56, 11.87], [5.49, 1.79, 11.86], [4.28, 5.48, 11.81], [7.91, 6.73, 11.85], [6.7, 10.37, 11.83], [10.37, 11.5, 11.86], [9.12, 2.95, 11.8], [11.55, 7.94, 11.85], [12.12, 6.07, 13.12], [2.43, 10.94, 13.34], [1.25, 2.44, 13.12], [3.69, 7.33, 13.13], [4.91, 3.65, 13.16], [7.35, 8.6, 13.21], [6.03, 12.12, 13.25], [8.5, 4.82, 13.08], [9.71, 1.13, 13.2], [10.98, 9.72, 13.31], [0.6, 10.34, 14.75], [1.8, 6.74, 14.36], [4.27, 11.5, 14.74], [3.08, 3.03, 14.48], [5.52, 7.96, 14.49], [6.75, 4.26, 14.51], [9.13, 9.16, 14.69], [7.87, 0.51, 14.58], [10.27, 5.42, 14.45], [11.6, 1.79, 14.43], [1.16, 8.34, 15.95], [12.15, 0.14, 16.0], [3.66, 1.28, 15.94], [2.55, 4.98, 15.66], [6.36, 6.2, 15.79], [4.86, 9.56, 16.1], [8.49, 10.98, 16.14], [7.4, 2.43, 15.83], [10.97, 3.59, 15.76], [9.4, 7.11, 15.84], [4.74, 5.09, 25.5], [4.28, 4.41, 18.66], [1.79, 0.92, 17.32], [0.9, 0.23, 27.69], [11.12, 9.88, 27.59], [6.75, 9.96, 17.53], [3.21, 8.21, 17.27], [0.61, 4.48, 16.92], [5.76, 4.5, 28.16], [9.73, 11.09, 25.04], [1.47, 3.01, 18.49], [2.16, 11.97, 18.22], [7.28, 8.41, 19.34], [7.06, 9.23, 20.55], [5.77, 1.72, -0.86], [3.53, 1.22, 1.17], [7.92, 7.87, 30.61], [8.68, 5.51, 30.87], [12.1, 8.16, 0.07], [8.13, 0.46, 21.01], [7.95, 0.33, 22.46], [2.9, 2.45, 26.57], [3.62, 2.64, 27.19], [6.03, 7.59, 25.9], [10.05, 3.01, 1.11], [6.02, 11.61, 19.01], [10.11, 0.27, 17.22], [9.42, 4.79, 24.62], [1.22, 4.85, -0.6], [4.61, 0.0, 23.77], [4.11, 5.25, 0.69], [8.87, 1.72, 28.55], [10.25, 8.64, 19.54], [11.91, 2.77, 21.18], [5.56, 1.99, 17.17], [8.26, 6.02, 27.29], [10.5, 11.66, 19.38], [6.73, 10.38, 25.36], [9.31, 11.15, -0.31], [1.37, 2.91, 26.79], [8.91, 3.2, 20.23], [3.65, 11.26, 20.97], [12.0, 5.28, 22.96], [2.39, 10.98, 25.5], [5.74, 10.91, -1.55], [9.35, 2.59, 17.17], [6.11, 2.64, 24.08], [4.23, 6.03, 16.99], [10.91, 11.64, 1.29], [12.2, 7.9, 21.72], [12.22, 10.21, 23.56], [3.72, 8.99, 27.3], [7.03, 10.74, 0.55], [1.08, 7.43, 27.6], [0.01, 4.1, 1.24], [8.83, 1.92, 25.45], [1.26, 6.62, 26.21], [10.0, 9.79, 28.78], [4.88, 4.94, 20.06], [3.23, 5.23, 25.04], [2.13, 11.37, 31.09], [5.46, 3.74, 25.06], [9.13, 3.36, 18.63], [0.97, 3.98, 25.64], [0.91, 6.28, 28.75], [8.77, 2.21, 27.04], [4.83, 7.9, 26.93], [5.42, 2.91, 28.1], [10.33, 2.89, 20.92], [12.07, 11.7, 19.84], [0.5, 2.96, 19.79], [4.98, 1.56, 23.73], [2.42, 8.3, 27.94], [9.65, 0.54, 25.23], [7.44, 1.8, 29.3], [6.66, 10.54, 26.99], [4.54, 11.7, 22.23], [1.14, 5.78, 23.74], [1.27, 0.73, 29.19], [9.65, 0.06, 20.63], [0.19, 1.33, 21.75], [1.45, 7.89, 20.94], [6.32, 8.87, 24.97], [7.33, 1.87, 24.84], [2.86, 4.74, 29.8], [9.85, 2.65, 29.43], [11.72, 6.37, 21.82], [1.16, 3.7, 28.17], [6.0, 0.85, 18.24], [6.59, 3.41, 22.74], [9.94, 10.16, 19.15], [3.07, 9.04, 31.83], [3.97, 6.75, 31.01], [3.16, 11.92, 24.44], [8.83, 7.86, 19.42], [8.25, 5.21, 23.57], [12.01, 8.51, 27.51], [10.81, 5.29, 24.03], [2.33, 0.02, 20.8], [4.54, 11.37, 19.62], [2.9, 3.62, 19.0], [0.12, 8.64, 23.17], [7.3, 4.8, 27.77], [7.91, 1.98, 20.51], [10.98, 8.65, 20.96], [11.33, 8.06, 18.51], [9.13, 6.58, 28.54], [2.13, 11.76, 26.89], [5.47, 5.12, 29.61], [9.54, 3.18, 24.75], [5.6, 6.35, 24.96], [12.0, 11.21, 27.87], [3.24, 9.72, 21.19], [6.26, 7.14, 19.49], [0.12, 3.86, 22.29], [0.63, 10.99, 22.29], [7.36, 7.24, 26.75], [12.12, 5.85, 17.56], [0.98, 10.5, 24.86], [10.71, 10.74, 23.81], [4.74, 5.14, 27.11], [5.48, 0.28, 28.29], [4.08, 7.26, 20.98], [7.07, 11.7, 20.24], [5.72, 11.39, 24.62], [6.32, 5.98, 21.91], [8.26, 4.49, 20.97], [9.18, 5.47, 26.08], [0.44, 1.56, 26.85], [8.21, 10.62, 24.79], [3.3, 9.72, 25.9], [9.29, 0.15, 28.53], [10.31, 10.19, 26.24], [3.0, 8.49, 18.88], [5.32, 3.34, 18.04], [7.87, 6.65, 16.4], [4.42, 10.04, 28.33]]}, "run_times": ["r²SCAN relaxation (257 atoms): 65 s on 16 vCPUs (AMD EPYC).", "r²SCAN single point with a search for lower states in the DFT code (257 atoms): 113 s on 16 vCPUs (AMD EPYC).", "HSE06 relaxation (257 atoms): 22 s on one H200.", "HSE06 single point with a search for lower states in the DFT code (257 atoms): 37 s on one H200.", "HISS single point with a search for lower states in the DFT code (257 atoms): 46 s on one H200.", "TASK single point with a search for lower states in the DFT code (257 atoms): 122 s on 16 vCPUs (AMD EPYC)."]}